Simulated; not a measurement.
{"formula": "RbZn3F9", "space_group": "P6/mmm", "property": "orbital make-up of the electronic states", "method": {"name": "r²SCAN, with Löwdin's projections of the states", "program": "our DFT code", "known_error": "In our tests on 61 crystals, our DFT code and VASP agreed within 0.05 eV on a centre and 1 point on a share nine times in ten, but another choice of orbitals often changes a share by 10 to 60% of itself, and typically moves a centre by 0.1 eV, or by 0.3 for an early metal's d and 0.7 for a metal's p."}, "notes": ["Our DFT code projects the states on free atoms' orbitals, made orthogonal by Löwdin's method, and our own script averages over energy, so counts and shares are approximate.", "A shell's centre is the mean energy of the middle 80% of its filled states, over all its element's atoms, and its marks are the means around their 10% and 90% points. Its count includes its share of the bonds, so a formally empty shell has one too.", "What a shell has below the lowest energy that is counted, as in the 2s bands of N, O and F, is left out, so its count can be short.", "In our tests against measurement (in arXiv:1505.05245 and arXiv:2007.11150), r²SCAN put the d states of Zn and Cd 1.6 to 3.2 eV too high.", "Energies are from the Fermi level, and states are counted down to −12 eV, or −17 for Rb 4p and Zn 3d. A shell may have gaps between its marks, so its centre is a mean and needn't be a level. Weight in a distant band can pull a mark far out, and the centre too.", "Densities of states are of both spins, and are converged to about 5%, except beside narrow peaks and in dips. Those at the Fermi level are averaged over about 0.1 eV, so beside a steep edge they take in its tail.", "The empty d shell of Rb isn't projected on, though those of Ca, Sr and Ba are. So the other atoms' figures take in part of that weight, and can read up to about a fifth higher than they would beside one of those three.", "The rest of the states lies in shells that aren't named, such as most elements' outer s, or in no orbital, as between the atoms. Most metals' empty p shells aren't projected on, so their neighbours' counts and shares take in part of that weight.", "These states are calculated without spin–orbit coupling, which would split Rb 4p."], "caution": "The crystal's structure or ground state is in some doubt; see the notes after the results.", "values": {"filled_shells": {"Rb 4p": {"electrons_per_atom": 6.0, "centre_eV": -7.54, "lower_mark_eV": -7.8, "upper_mark_eV": -7.4}, "Zn 3d": {"electrons_per_atom": 9.7, "centre_eV": -4.22, "lower_mark_eV": -5.7, "upper_mark_eV": -1.5}, "F 2p": {"electrons_per_atom": 5.7, "centre_eV": -2.16, "lower_mark_eV": -5.2, "upper_mark_eV": -0.8}}, "states_at_the_fermi_level_per_eV_per_atom": 0.36, "mean_states_per_eV_per_atom_in_ranges_from_the_fermi_level": {"−1.5 to 0 eV": 1.17, "−0.3 to 0 eV": 0.37, "0 to 0.3 eV": 0.36, "0 to 1.5 eV": 0.1}, "shares_at_the_fermi_level_percent": {"F 2p": 67, "Zn 3d": 32, "the rest": 1}, "states_at_the_fermi_level_per_eV_per_atom_of_its_element": {"Zn 3d": 0.49, "F 2p": 0.35}}, "structure": {"cell": {"a": 7.358, "c": 3.843}, "sites": [["Rb", "1a", 0, 0, 0], ["Zn", "3g", 0.5, 0, 0.5], ["F", "3f", 0.5, 0, 0], ["F", "6m", 0.2019, 0.4038, 0.5]], "relaxed_in": "r²SCAN", "starting_structure": "a calculated one from the Alexandria database"}, "ground_state": {"method": "r²SCAN", "program": "our DFT code", "energy_above_hull_meV_per_atom": 19, "magnetic_order": "none"}, "notes_on_the_results": {"notes": ["Within 1.5 eV of the Fermi level the density of states, per eV and atom and averaged over about 0.1 eV, is highest (2.27) at −1.10 eV. It stays above half of that from −1.48 to −0.73 eV. Within 1.5 eV of the Fermi level it is lowest (0.000) at the upper end of that range.", "The remaining notes are on the crystal's structure and ground state.", "By the formula's charges, its anions' p bands have holes, which r²SCAN tends to spread too far. A real crystal would probably trap those, on single anions or between two, and so have a gap."]}, "run_times": {"this_property": ["Our DFT code, r²SCAN single point with density of states (13 atoms, 324 k-points, 2,057-point k-mesh for the density of states): 13 s on 16 vCPUs (AMD EPYC)."]}}